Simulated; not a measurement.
{"formula": "Ag2Mo2O7", "space_group": "P-1", "property": "pair of antisites", "of": {"defect": "Ag and Mo on each other's sites", "ends_as": "another defect, in which an exchanged atom lies far from the site that it was given", "charge": 0}, "method": {"name": "r²SCAN supercell, relaxed in a fixed cell", "program": "dft", "known_error": "It wasn't checked against measurement; in our tests larger cells changed it by up to 0.52 eV, and may change it by more where the two atoms aren't neighbours or leave their sites."}, "notes": ["Two nearby atoms of unlike elements, from among Ag and Mo, were exchanged in a supercell of 88 atoms that repeats every 10.0 Å, and all atoms were relaxed in the fixed cell.", "Only the neutral defect was calculated, though in a crystal with a gap a charged one may cost less.", "An element's sites are numbered in the order in which the structure lists them.", "The remaining notes are on the crystal's structure and ground state.", "r²SCAN puts Cu's and Ag's filled d levels too high, so such a compound's gap is typically 0.8 to 1.5 eV too narrow, and can close."], "caution": "Some of these results are doubtful; see the notes after them.", "values": {"energy_to_exchange_two_nearby_atoms_eV": 3.95}, "structure": {"cell": {"a": 6.07, "b": 7.523, "c": 7.672, "alpha": 111.51, "beta": 92.5, "gamma": 113.14}, "sites": [["Ag", "2i", 0.2061, 0.2135, 0.2255], ["Ag", "2i", 0.2266, 0.7286, 0.5428], ["Mo", "2i", 0.2408, 0.7295, 0.0433], ["Mo", "2i", 0.3293, 0.3247, 0.7472], ["O", "2i", 0.075, 0.3789, 0.8928], ["O", "2i", 0.1388, 0.7502, 0.8383], ["O", "2i", 0.1669, 0.0537, 0.6667], ["O", "2i", 0.2501, 0.3902, 0.5647], ["O", "2i", 0.3571, 0.6409, 0.2682], ["O", "2i", 0.374, 0.9904, 0.2174], ["O", "2i", 0.4955, 0.3347, 0.0329]], "relaxed_in": "r²SCAN", "starting_structure": "a measured one from the Crystallography Open Database"}, "ground_state": {"method": "r²SCAN", "program": "dft", "energy_above_hull_meV_per_atom": 0, "magnetic_order": "none"}, "notes_on_the_results": {"notes": ["The cheapest pair is Ag2–Mo2 (3.94 Å), whose exchange takes 3.95 eV.", "The exchanged Ag ends 1.1 Å from the site that it was given, so the energy is that of what the swap turns into, and not of a plain pair of antisites. The distances that shorten by 0.4 Å or more, to under 3.6 Å, are 2 Mo–O from 2.50 to 1.70 Å, 1 Mo–O from 2.24 to 1.75 Å, 1 Mo–O from 2.67 to 2.06 Å, 2 Ag–Ag from 3.67 to 3.02 Å, 2 Ag–Ag from 3.75 to 3.13 Å, 2 Ag–Ag from 3.60 to 3.14 Å and 29 more, which may include new bonds. In all, 3 Ag, 1 Mo and 4 O move by 0.6 to 1.3 Å.", "The crystal's gap in r²SCAN is 2.03 eV, and the swap leaves 6.0 electrons in it, about 0.9 eV above the valence band, and 2.0 empty states in it, about 1.6 eV above the valence band. Further empty levels lie down to about 0.2 eV under the conduction band.", "One Ag lies 6.6 Å away, about as far as the supercell reaches, yet its bond to one O, which is 5.8 Å from the defect, goes from 2.46 to 2.36 Å. So the distortion may be that of the defect and its copies together, and a lone one's may differ. A learned potential (PET-OMat) gave DFT its first guesses, and found no other low minimum by pushing the atoms around this pair, leaving aside any in which it goes back. Also relaxed: Ag1–Mo2 (3.43 Å), 0.10 eV higher; Ag1–Mo1 (3.59 Å), 0.15 eV higher; Ag1–Mo1 (3.49 Å), 0.42 eV higher; Ag2–Mo1 (4.05 Å), 0.56 eV higher; Ag2–Mo1 (3.83 Å), 0.66 eV higher; Ag2–Mo2 (4.12 Å), 1.21 eV higher; Ag2–Mo2 (3.76 Å), 1.49 eV higher. Further pairs were relaxed only with that potential, which puts Ag2–Mo2 (3.62 Å), Ag1–Mo2 (3.75 Å) and Ag1–Mo1 (3.98 Å) higher, though it can misrank them."]}, "run_times": {"this_property": ["The learned potential PET-OMat, relaxations of a supercell with an antisite pair (88 atoms, 11 defect positions): 2.9 min on 16 vCPUs (AMD EPYC).", "r²SCAN relaxation in a fixed cell, 10 runs (88 atoms, 8 k-points): from 98 s (8 steps) to 5.4 min (spin-polarised, 11 steps) on 16 vCPUs (Intel Xeon), summing to 30 min.", "r²SCAN single point, 20 runs (88 atoms): from 49 s (8 k-points, spin-polarised) to 4.6 min (18 k-points, spin-polarised) on 16 vCPUs, summing to 32 min.", "r²SCAN single point, 2 runs (22 atoms): 9 s (32 k-points) and 26 s (72 k-points) on 4 vCPUs.", "Together these used 17 vCPU-hours.", "Its runs, timed or not, include those on the perfect crystal."]}}